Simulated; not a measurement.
{"formula": "CaIr2Al2", "space_group": "P4/mbm", "property": "optical response and colour of a metal", "method": {"name": "r²SCAN", "program": "dft", "known_error": "In our tests on 21 metals, its reflectance near 633 nm missed the measured one by 4 percentage points in the median, but by 19 to 28 in copper, TiN and AuAl₂, and in an earlier test by 38 in VN."}, "notes": ["The spectrum is that of independent particles, without local fields or spin–orbit coupling. The free electrons' damping isn't calculated, but taken as 0.1 eV. The transitions between bands are smeared by 0.1 eV, and their lifetimes, which would smooth peaks and dips, are left out.", "A reflectance is a flat surface's at normal incidence, and the colour is that of its mirror reflection in daylight. They and ε are means over polarisations. The film is free-standing and has that mean ε, and the sunlight is AM1.5G. The sphere is far smaller than the wavelength, and a value for a range is a mean over photon energy. The dip is the lowest clear local minimum from 390 to 750 nm, and its place is only rough.", "The lowest plasmon is taken as the first energy at which ε₁ rises through zero with an ε₂ under 2, or under 5 if that zero is sharp. The strongest peak of energy loss can lie far higher. Over 8 eV ε₁ often grazes zero, so the plasmon can be many eV wide, and another zero could have counted. Its energy hasn't been tested against measurement."], "caution": "The crystal's structure or ground state is in some doubt; see the notes after the results.", "values": {"unscreened_plasma_energy_of_free_electrons_eV": 4.81, "least_unscreened_plasma_energy_over_polarisations_eV": 4.06, "polarisation_of_plasmon_and_onset": "across c", "lowest_plasmon_eV": 17.41, "interband_onset_eV": null, "reflectance_percent": {"450 nm": 45, "550 nm": 54, "633 nm": 52, "650 nm": 52}, "permittivity_at_633_nm": {"ε1": -1.3, "ε2": 18}, "dip_in_reflectance": {"wavelength_nm": 400, "reflectance_percent": 44}, "interband_ε2": {"0.5 eV": 34, "0.75 eV": 29, "1 eV": 31, "1.25 eV": 22, "1.5 eV": 18, "2 eV": 18, "3 eV": 9.3, "5 eV": 6.2}, "plasmonic_quality_−ε1/ε2_at_633_nm": 0.07, "colour_CIELAB": {"L*": 78, "a*": -4, "b*": 8, "C*": 8}, "sunlight_absorbed_by_an_opaque_piece_percent": 43, "daylight_through_a_10_nm_film_percent": 28, "width_of_hyperbolic_range_eV": 0.0, "absorption_of_a_small_sphere_in_water_um2_per_um3": {"400 to 700 nm": 17, "700 to 1350 nm": 5.6}, "mean_interband_ε2_from_800_to_2500_nm": 26}, "structure": {"cell": {"a": 7.481, "c": 2.866}, "sites": [["Ca", "2a", 0, 0, 0], ["Ir", "4h", 0.1638, 0.6638, 0.5], ["Al", "4g", 0.3716, 0.8716, 0]], "relaxed_in": "r²SCAN", "starting_structure": "a calculated one from the Alexandria database"}, "ground_state": {"method": "r²SCAN", "program": "dft", "energy_above_hull_meV_per_atom": 45, "magnetic_order": "none"}, "notes_on_the_results": {"notes": ["The free electrons' plasma energy is 4.81 eV (5.1 across c and 4.1 along c). The plasmon is given for light polarised across c, where the crystal conducts best. That polarisation's ε₁ first rises through zero at 4.21 eV, but with an ε₂ of 4.3 that is too damped to count as a plasmon. With such a loss a zero counts only if its width is under a fifth of its energy, and this one's width is 1.45 eV. The lowest zero that is sharp, or has little loss, is the plasmon at 17.41 eV.", "Up to 8 eV, the mean ε₂ of the transitions between bands has a local peak of 9.5 at 6.3 eV. For light polarised across c, the ε₂ of the transitions between bands is already over 1 at 0.3 eV, the lowest energy that is looked at, so no onset is given. A clear window, in which it stays under 1 just above the plasmon, is looked for only where the plasmon lies under 5 eV.", "At 633 nm, by axis, ε is −3.7 + 22i across c and 3.5 + 11i along c. Depending on the polarisation, it reflects 58% across c and 40% along c, a contrast of 19 points by the unrounded values.", "Between 0.5 and 5 eV, a small sphere of it in water absorbs with its most prominent peak at 3.92 eV, where its cross-section for each volume is 61 μm² per μm³ and ε is −1.9 + 4.7i for the polarisation that absorbs most. The sphere's plasmon needs ε₁ near −3.5 and a small ε₂.", "From 0.88 eV to 4.21 eV, ε₁ is negative for one polarisation and positive for another, and that is the widest of several such stretches. But to count as hyperbolic it has to be larger in size than ε₂ in both, and no such range is 0.05 eV wide. Within that stretch it comes nearest at 1.16 eV, where ε is −20 + 32i across c and 12 + 11i along c.", "The remaining notes are on the crystal's structure and ground state.", "Another structure of this formula, one from OQMD in space group P4/nmm, lies 14 meV per atom below the crystal."]}, "run_times": {"this_property": ["r²SCAN single point with independent-particle optics (10 atoms, 352 k-points, 176-point k-mesh for the optics, 132 bands, k·p interpolation between the k-points): 93 s on 4 vCPUs (Intel Xeon)."]}}